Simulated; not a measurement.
{"formula": "VO(AsO4)", "space_group": "P2_1/c", "property": "refractive index and optical absorption", "method": {"name": "r²SCAN by independent particles, moved to HSE06's gap, without excitons, local fields, phonons or spin–orbit coupling", "program": "dft", "known_error": "In our tests on 54 crystals with direct gaps over 1.2 eV, it missed the refractive index measured below the gap by 3% on average, while Abbe numbers were about a quarter too high, and absorption near the edge was often only half the measured."}, "notes": ["Local fields would lower the index and the absorption most for light polarised perpendicular to its layers. In our tests on four layered semiconductors, that index less the one within the layers was 0.2 to 0.6 too high, so a large birefringence may be half the real one, and a small one many times too small or of the wrong sign.", "The onsets share the error of HSE06's gap. In our tests on 25 oxides of early transition metals to which it gave 2 to 4 eV, HSE06 missed the measured gap, mostly an edge of absorption, by 0.4 eV on average, and was usually too wide.", "Coordinates of k are in the reciprocal axes of the conventional cell.", "The remaining notes are on the crystal's structure and ground state.", "The crystal lies 7 meV per atom above another structure of this formula, one built by analogy with a form of VPO₅, in space group Cc.", "A real form can lie above another if it is made at high pressure or temperature. DFT can also misrank two forms, as r²SCAN puts rutile above anatase, and hcp Co above bcc.", "In our tests on thirteen oxides of pentavalent V, the gap in r²SCAN was from 13% narrower than the measured one to 30% wider, and more often wider."], "values": {"refractive_index_at_long_wavelengths": 2.04, "electronic_permittivity": 4.15, "refractive_index_at_589_nm": 2.11, "refractive_index_at_589_nm_by_polarisation": {"along b": 2.07, "nearly perpendicular to the ab plane": 2.1, "at 9° from a": 2.14}, "birefringence_at_long_wavelengths": 0.031, "birefringence_at_589_nm": 0.066, "abbe_number": 20, "onset_of_direct_absorption_at_1_per_μm_eV": 4.02, "onset_above_band_gap_eV": 0.04, "onset_of_direct_absorption_at_10_per_μm_eV": 4.1, "direct_absorption_at_589_nm_per_μm": 0, "efficiency_of_an_ideal_solar_cell_0.5_μm_thick_by_direct_absorption_percent": 0.0}, "structure": {"cell": {"a": 6.329, "b": 8.477, "c": 8.95, "beta": 134.82}, "sites": [["V", "4e", 0.1228, 0.1769, 0.157], ["As", "4e", 0.3781, 0.7478, 0.8434], ["O", "4e", 0.1099, 0.14, 0.6408], ["O", "4e", 0.128, 0.6211, 0.64], ["O", "4e", 0.2163, 0.6344, 0.3905], ["O", "4e", 0.3514, 0.1388, 0.4414], ["O", "4e", 0.4638, 0.1358, 0.2084]], "relaxed_in": "r²SCAN", "starting_structure": "a measured one from the Crystallography Open Database"}, "ground_state": {"method": "r²SCAN", "program": "dft", "energy_above_hull_meV_per_atom": 7, "magnetic_order": "none"}, "notes_on_the_results": {"notes": ["Every transition is moved up by 1.33 eV, which makes the least direct gap 4.00 eV, as in HSE06. That is also its band gap, to within 0.02 eV.", "The transition across r²SCAN's least direct gap, at the zone-boundary point k = (0.5, 0, 0), is forbidden or nearly so: its Kane energy 2|p|²/m is under 0.01 eV. The first transition at that point whose mean Kane energy is 1 eV or more lies 0.51 eV higher.", "The polarisations' onsets lie close together: their spread, from where one reaches 1 per μm to where all do, is 0.05 eV.", "Up to 11 eV, the mean ε₂, smoothed, has peaks of 3.8 at 4.6 eV and 6.4 at 7.8 eV."]}, "run_times": {"this_property": ["HSE06 single point with band energies (28 atoms, 36 k-points, bands at 9 k-points): 51 s on 16 vCPUs (AMD EPYC).", "r²SCAN single point with independent-particle optics, 2 runs (28 atoms, 60 k-points): 18 s (1 k-point for the optics, 62 empty bands) and 3.9 min (97 empty bands) on 16 vCPUs (AMD EPYC).", "Together these used 81 vCPU-minutes."]}}